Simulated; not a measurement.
{"formula": "NiInCr4S8", "space_group": "F-43m", "property": "relaxed structure and formation energy", "method": {"name": "r²SCAN", "program": "dft", "known_error": "On compounds other than oxides and halides in our tests, it missed measured formation enthalpies by 0.06 eV per atom and volumes by 1.6% on average. Its competing phases and elements may have used any of our builds. Put on one zero, their energies agreed within 0.13 meV per atom in nine of ten, but about one magnetic run in fifty ended in another state."}, "notes": ["A learned potential took the relaxation's first steps, and DFT finished it. No distortion of lower symmetry was looked for, except any that an order of spins or orbitals brings, so the crystal may be unstable against one.", "The hull is built from a list of measured and predicted phases of these elements, in the same method. Most of those were relaxed by a learned potential and then loosely by DFT, which in a few left the potential's cell as it was.", "In our tests the cohesive energies of 22 transition metals missed by 0.4 eV per atom on average, and a compound carries its elements' errors in proportion.", "A label such as S1 counts that element's sites, in the structure's order.", "Our list of phases has no other structure of this formula, so none was compared.", "Its gap is called direct or indirect in the zone of the magnetic cell, which is twice as large as the crystal's primitive cell and folds its bands.", "r²SCAN's large moments can open a gap in a chalcogenide or pnictide of Fe, Co or Ni that is really a metal, as FeSe is, though a real gap may also be over twice as wide.", "r²SCAN can choose the wrong magnetic order, or give one to a crystal that really has none."], "values": {"formation_energy_eV_per_atom": -0.953, "energy_above_hull_meV_per_atom": 0, "cohesive_energy_eV_per_atom": 4.14, "band_gap_eV": 0.74, "gap_is_direct": false, "least_direct_gap_eV": 0.79, "density_g_per_cm3": 4.19, "volume_Å3_per_atom": 18.07, "magnetic_order": "antiferromagnetic", "kind_of_order_is_decided_in_this_method": true, "net_moment_μB_per_formula_unit": 0.0, "dimensions_of_bonding": 3, "is_polar": false, "nearest_neighbours_Å": {"Ni–S": 2.27, "Cr–S": 2.4, "In–S": 2.43}, "neighbours": {"Ni": "4 S at 2.27 Å [NiS₄ tetrahedron]", "In": "4 S at 2.43 Å [InS₄ tetrahedron]", "Cr": "6 S (3 at 2.40 and 3 at 2.44 Å) [CrS₆ octahedron, angles 80 to 95°]", "S1": "1 In at 2.43 Å and 3 Cr at 2.44 Å", "S2": "1 Ni at 2.27 Å and 3 Cr at 2.40 Å"}, "shortest_distances_of_other_pairs_Å": {"Cr–Cr": 3.39}, "lowest_mixture_of_other_formulas": [{"formula": "Cr2S3", "space_group": "R-3", "share_of_atoms": 0.491, "formation_energy_eV_per_atom": -1.044, "structure_is_from": "the Materials Project"}, {"formula": "NiCr2S4", "space_group": "I4_1md", "share_of_atoms": 0.312, "formation_energy_eV_per_atom": -0.9, "structure_is_from": "our own calculations"}, {"formula": "In2S3", "space_group": "I4_1/amd", "share_of_atoms": 0.134, "formation_energy_eV_per_atom": -0.767, "structure_is_from": "the Materials Project"}, {"formula": "Ni3In2S2", "space_group": "R-3m", "share_of_atoms": 0.062, "formation_energy_eV_per_atom": -0.488, "structure_is_from": "the Materials Project"}], "energy_above_that_mixture_meV_per_atom": -26}, "structure": {"cell": {"a": 10.04}, "sites": [["Ni", "4a", 0, 0, 0], ["In", "4c", 0.25, 0.25, 0.25], ["Cr", "16e", 0.6307, 0.6307, 0.6307], ["S", "16e", 0.3898, 0.3898, 0.3898], ["S", "16e", 0.8694, 0.8694, 0.8694]], "relaxed_in": "r²SCAN", "before_relaxation": {"source": "a calculated one, made by putting other elements into a structure from the Materials Project or the Crystallography Open Database and relaxing it with the learned potential PET-OMat", "space_group": "F-43m", "cell": {"a": 10.062}, "sites": [["Ni", "4a", 0, 0, 0], ["In", "4c", 0.25, 0.25, 0.25], ["Cr", "16e", 0.6297, 0.6297, 0.6297], ["S", "16e", 0.3906, 0.3906, 0.3906], ["S", "16e", 0.868, 0.868, 0.868]]}}, "notes_on_the_results": {"notes": ["Through its 4 S, Ni shares corners with 12 Cr. Through its 4 S, In shares corners with 12 Cr. Through its 6 S, Cr shares edges with 6 Cr, and corners with 3 Ni and 3 In.", "The formation energy is relative to ferromagnetic fcc Ni, tetragonal In, antiferromagnetic bcc Cr and orthorhombic S₈.", "The NiCr₂S₄ in the mixture lies 10 meV per atom below a measured form, which is in space group C2/m (COD 1008079).", "In its magnetic order, a distortion strains the crystal by up to 2.1% and shifts atoms by up to 0.08 Å, which is averaged out in the structure that is given. Before that averaging, Cr has 6 S at 2.39 to 2.45 Å."]}, "run_times": {"relaxation_and_ground_state": ["The learned potential PET-OMat, first guess at the structure, which DFT may not use (14 atoms): 8 s on 4 vCPUs (AMD EPYC).", "r²SCAN single point, 4 runs (14 atoms, spin-polarised): from 27 s (4×4×4 k-mesh) to 61 s (7×7×7 k-mesh) on 4 vCPUs (AMD EPYC), summing to 2.7 min.", "r²SCAN single point (28 atoms, 108 k-points, spin-polarised, light settings): 30 s on 16 vCPUs (AMD EPYC).", "r²SCAN relaxation (14 atoms, 6×6×6 k-mesh, spin-polarised, 5 steps): 63 s on 16 vCPUs (AMD EPYC).", "r²SCAN single point (14 atoms, 6×6×6 k-mesh, light settings): 11 s on 4 vCPUs (AMD EPYC).", "r²SCAN single point, 12 runs (spin-polarised): from 13 s (14 atoms, 6×6×6 k-mesh, light settings) to 45 s (28 atoms, 108 k-points, light settings) on 16 vCPUs (AMD EPYC), summing to 5.1 min.", "r²SCAN relaxation, 2 runs (28 atoms, spin-polarised): 31 s (36 k-points, 6 steps) and 48 s (72 k-points, 5 steps) on 16 vCPUs (AMD EPYC).", "r²SCAN single point with band energies, 3 runs (28 atoms, 72 k-points, spin-polarised): from 32 s (bands at 10 k-points) to 56 s (bands at 45 k-points) on 16 vCPUs (AMD EPYC), summing to 2.3 min.", "Together these used 2.9 vCPU-hours."]}}